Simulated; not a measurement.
{"formula": "KNa3(SeO3)2", "space_group": "P-3", "property": "band gap", "method": {"name": "HSE06, without phonons or spin–orbit coupling, but for the values that name the coupling", "program": "dft", "known_error": "In our tests on crystals other than halides to which it gave 4 to 6 eV, HSE06 missed 14 measured band gaps by 0.4 eV on average, nearly always too narrow, and 28 edges of absorption by as much, either way."}, "notes": ["HSE06's band edges were sought on its k-mesh, at points where the ground state's bands lie at or near their edges, and where its own levels pointed to a narrower gap. So a place that symmetry doesn't fix is usually taken from those bands, and is only rough.", "Coordinates of k are in the reciprocal axes of the conventional cell."], "structure": {"cell": {"a": 5.666, "c": 6.77}, "sites": [["K", "1a", 0, 0, 0], ["Na", "1b", 0, 0, 0.5], ["Na", "2d", "1/3", "2/3", 0.3851], ["Se", "2d", "1/3", "2/3", 0.8172], ["O", "6g", 0.0851, 0.3796, 0.7084]], "relaxed_in": "r²SCAN", "starting_structure": "a calculated one, made by putting other elements into a structure from the Materials Project or the Crystallography Open Database and relaxing it with the learned potential PET-OMat"}, "values": {"band_gap_eV": 5.54, "gap_type": "indirect", "valence_top_at": "A", "conduction_bottom_at": "near k = (0.66, −0.33, 0.2)", "least_direct_gap_eV": 5.82, "least_direct_gap_at": "near k = (0.6, −0.3, 0.2)", "band_gap_with_spin_orbit_eV": 5.53}, "ground_state": {"method": "r²SCAN", "program": "dft", "energy_above_hull_meV_per_atom": 21, "band_gap_eV": 4.6, "magnetic_order": "none"}, "notes_on_the_results": {"notes": ["The gap with spin–orbit coupling is HSE06's, less the 0.01 eV that the coupling takes from the gap in r²SCAN on this structure."]}, "run_times": {"this_property": ["HSE06 single point with band energies (12 atoms, 36 k-points, bands at 4 k-points): 8 s on 16 vCPUs (AMD EPYC).", "r²SCAN+SOC single point with band energies (12 atoms, 4×4×4 k-mesh, with a search for the band edges over many further k-points): 11 s on 16 vCPUs (AMD EPYC).", "Together these used 5.1 vCPU-minutes.", "Of these, the runs added for a study of the band edges with spin–orbit coupling (methods run: r²SCAN+SOC) used 2.9 vCPU-minutes.", "A calculation may also rest on runs that weren't added for it."]}}